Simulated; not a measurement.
{"formula": "La3FeC4", "space_group": "C2/m", "property": "Bader charges", "method": {"name": "r²SCAN, with Bader's analysis of the density", "program": "our DFT code", "known_error": "In our tests on over 100 crystals, our DFT code's and VASP's mean charges of an element differed by 0.01 e in the median, and by about 0.3 e at most, in perchlorates, where our DFT code's match a calculation with all the electrons."}, "notes": ["Sites are numbered by element in the order of the structure's list, and are given only where an element's atoms differ by 0.05 e or more.", "A Bader charge is not an oxidation state: in a salt it's usually smaller, and in an alloy it also counts how the atoms share the space.", "Our own script averages the atoms' charges, and gives any maximum of the density on a bond between two like atoms of a non-metal or metalloid to those atoms.", "Electrons between the atoms, as in an electride, count as an atom's unless the density has a maximum there.", "The remaining notes are on the crystal's structure and ground state.", "r²SCAN puts the magnetic metals Cr, Fe and Co too low in energy beside many of their compounds, so one that has been made can seem unstable, most of all where that element is among its competing phases.", "r²SCAN can give a metal moments that are too large, or that the real one lacks, and can choose the wrong order."], "caution": "The crystal's structure or ground state is in some doubt; see the notes after the results.", "structure": {"cell": {"a": 16.43, "b": 3.782, "c": 4.512, "beta": 99.37}, "sites": [["La", "2a", 0, 0, 0], ["La", "4i", 0.1739, 0, 0.7123], ["Fe", "2d", 0, 0.5, 0.5], ["C", "4i", 0.3352, 0, 0.7759], ["C", "4i", 0.4047, 0, 0.6584]], "relaxed_in": "r²SCAN", "starting_structure": "a calculated one from the Alexandria database"}, "values": {"mean_charges_e": {"La": 1.45, "Fe": -0.12, "C": -1.06}, "charges_of_unlike_sites_e": {"La1": 1.36, "La2": 1.5}, "mean_basin_volumes_Å3": {"La": 22.1, "Fe": 16.3, "C": 14.0}}, "ground_state": {"method": "r²SCAN", "program": "our DFT code", "energy_above_hull_meV_per_atom": 38, "magnetic_order": "antiferromagnetic", "kind_of_order_is_decided_in_this_method": false}, "notes_on_the_results": {"notes": ["The remaining notes are on the crystal's structure and ground state.", "The magnetic order is undecided, since the lowest states are too close to rank with confidence."]}, "run_times": {"this_property": ["Our DFT code, r²SCAN single point with Bader charges (16 atoms, 360 k-points, spin-polarised): 83 s on 16 vCPUs (Intel Xeon)."]}}